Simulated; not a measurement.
{"film": "amorphous In–Sn oxide (In:Sn = 9:1)", "defect": "one H in an oxygen vacancy", "series": "Single H atoms in oxygen vacancies in amorphous In–Sn oxide (In:Sn = 9:1), from site to site", "method": "Plane-wave PAW DFT in our DFT code, at the one k-point (¼, ¼, ¼) and at the film's own fixed lattice. r²SCAN found the structures, with the middle of a smooth cutoff at 330 eV in the searches and then at 540 eV. HSE06, DD-PBE0 and HISS are single points at those structures, at 510 eV. DD-PBE0 has 1/ε∞ = 0.242 of exact exchange, by the film's calculated ε∞, and HISS is a double range-separated hybrid. An even number of electrons was relaxed without spin, and then tested for a lower magnetic state in r²SCAN, but in the hybrids only at saddles with a narrow gap. \"HSE06, relaxed\" is no single point, but has each structure converged again in HSE06. At each charge DFT relaxed starting structures about the site, and for a full shell that stayed there a learned potential proposed more. The lowest form at the site was taken, which needn't be the lowest in the cell. Where hops were searched, it then settled, step by step, into any lower minimum that it reaches with its electrons kept, either over less than 0.2 eV or, if that minimum is no hop away, by a way no higher than its lowest hop. Values are for the settled form unless they say otherwise. Only forms with the H on metal were searched, and a hydroxyl beside trapped electrons may lie lower, as one did by 1.1 eV in r²SCAN in a cell of amorphous SnO₂. Further electrons count as the defect's if a metal within 4.2 Å of the H has a good share of them, so their trap may be a new bond beside it. Some starts at −1 moved metals, an O or the H by 1 to 3 Å to make room for one, and how fast such a form arises is unknown. The learned potential followed up only the first round of those starts, and only where that gave a new or lower form. A formation energy has the Fermi level at the conduction edge, counts O from ½O₂ and H from ½H₂ at rest, and has Kumagai and Oba's correction for a charge's images. A level (q/q′) is the Fermi level at which those charges tie. Levels are counted from the same method's conduction edge in the perfect cell, with its atoms at rest, so a negative one is in the gap and a positive one in the band. That edge is at Γ, from a 2×2×2 mesh. Electrons that spread over more than a quarter of the atoms are the band's, and give no value. Atoms' shares and charges, lengths and harmonic wavenumbers are r²SCAN's. A free energy adds the ideal gas and three modes for each atom that comes or goes, and no other change in the film's vibrations or edges. To see whether the glass itself had relaxed, each full shell's form was undone, with any missing O put back in the best of up to 25 holes. A form one hop away wasn't, and may include such a gain. It's the end of one of the lowest few hops, and others may end lower. A metal counts as bonded to O and to H within 2.65 and 2.45 Å for In and 2.6 and 2.35 Å for Sn. A bond to O is broken or made if it passes that by 0.15 Å on both sides. Coordinates are in Å from the O, the vacant site, the H or the middle of two H.", "film's_making": "The film is modelled by 6 cubic and periodic cells of 153 atoms, with no surface and no hydrogen of their own. They're fully oxidised (In at +3, Sn at +4), so no cation dopes them, and they have no carriers. A learned potential cooled each from a melt, at 30 K/ps from 1,900 to 700 K, at no pressure. Its cations began mixed at random, and cells so small can't show whether they would separate. 6 more of this film's cells were dropped for beginning to crystallise. r²SCAN relaxed the cells to zero pressure, though a cube keeps a shear stress, mostly of 1 to 2 GPa, and aged them: it put a vacancy (neutral, and +2) or a proton at each O, or a hydride beside each metal atom, relaxed, undid that and relaxed again, and kept forms that were over 0.04 eV lower with no O–O or metal–metal bond. A wider search can still find lower ones. A sputtered or ALD film isn't made so, and its structure may differ.", "known_errors": "A random sample of defects was repeated, across some tens of amorphous oxides of In or Sn with various other cations. At the same structures, 34 r²SCAN levels differed in VASP by 0.03 eV, and 70 formation energies by 0.05 (root mean squares; 2 and 4% of the gap). From each method's conduction edge, 136 levels lay on average 0.53 eV higher in r²SCAN than in the RPA with G₀W₀'s edge, and 0.38 higher in HSE06 (20 and 14% of G₀W₀'s gap). DD-PBE0's and HISS's differed from the RPA's by 2 and 4% of it (root mean squares), though their gaps are 19 and 23% wider. None of those was a one-electron level, or that of a hydroxyl's own search. The following tests are of the same methods in amorphous In–Ga–Zn oxides, and not in this film. At 34 sites r²SCAN's search was repeated with twice the effort and another seed. Of their 60 forms, 49 kept their energy within 0.05 eV. Seven came out lower, by up to 0.4 eV (about 30% of r²SCAN's gap), and four higher, by up to 0.75. Forms in five compositions were relaxed again in cells eight times as large, in r²SCAN at the lower cutoff and with no new search. Some bare vacancies then gave their electrons to the band, and fell by 0.4 to 1.5 eV (30% of r²SCAN's gap or more), so the small cell can hold forms that a film wouldn't. They were all three neutral ones whose filled level lay within 0.3 eV of the conduction edge, three of 13 from there to 0.7, and seven of nine at +1 within 0.6, but none of 13 deeper forms. With electrons kept at the defect, 39 levels moved by 0.05 eV (root mean square; 4% of that gap), and 81 formation energies by 0.06, but 20 others, in which more than five atoms move over 0.5 Å, by 0.18 (15%). Those tests were made before starts that rearrange the film were added at −1. With about twice the starts, that form's energy then stayed within 0.05 eV at 11 of 16 sites, fell at two, by up to 0.7 eV (about half of r²SCAN's gap), and rose at three, by up to 0.5. In cells eight times as large, 20 forms with two electrons trapped beside one H were relaxed again too. Five of the nine whose filled level lay over r²SCAN's conduction edge or within 0.3 eV of it gave them to the band, but none of 11 deeper ones. With their electrons kept, their levels moved by 0.05 eV (root mean square; 3% of r²SCAN's gap).", "lab_check": "Nothing that this method gives for defects in this film has been checked against measurements. Against six measured amorphous oxides with Sn or Mg, HSE06's gaps were on average 31% too narrow, and HISS's and DD-PBE0's 12 and 15% off (root mean squares). What follows is of the same method in oxides of In, Ga and Zn alone. We found no measured thermodynamic level or formation energy of this defect in an amorphous film, so those and their trends with composition are unchecked. In crystalline ZnO, r²SCAN makes H on an O site a shallow donor, as is observed. Five of hydrogen's harmonic wavenumbers in crystalline ZnO and In₂O₃ were 5.3% from measured ones in r²SCAN (root mean square, with the stretches' anharmonicity taken out), which just misses our bar of 5%. This defect's two were 8% low and 5% high. HSE06's gap of amorphous InGaZnO₄ is 21% under measured ones, and DD-PBE0's and HISS's are 8 to 9% over.", "cell": {"atoms": "In54 Sn6 O93", "side_Å": 12.66, "film's_density_g/cm³": 6.94}, "site": "cell 3, site 134 (In4), an O that was chosen at random, apart from its cell's others", "that_O_in_the_perfect_film": {"its_metals_(and_how_many_O_each_has)": "In at 2.07 Å (5 O), In at 2.10 Å (6 O), In at 2.16 Å (6 O), In at 2.52 Å (7 O)", "Bader_charge_e": -1.3, "electron's_potential_energy_over_the_mean_at_O_eV": 0.24, "atoms_within_3.5_Å_xyz": "O 0.00 0.00 0.00; In 0.54 -1.04 -1.71; In 0.83 1.82 0.66; In -1.97 -0.19 0.87; In 1.26 -1.22 1.80; O 1.70 -2.04 -0.16; O -0.87 1.53 2.05; O -2.12 -0.79 -1.53; O -0.92 -1.46 2.25; O -0.15 0.78 -2.86; O 2.10 0.81 1.95; In -1.99 1.36 -1.92; O -2.61 1.73 0.01; O 2.44 2.10 -0.77; O -0.32 3.32 -0.18"}, "cell's_gap_eV": {"r²SCAN": 1.15, "HSE06": 2.1, "DD-PBE0": 2.72, "HISS": 3.06, "HSE06, relaxed": 2.2}, "calculated_static_permittivity_in_the_correction": 17.5, "charges": [{"charge": "+1", "starting_structures": "25", "hydrogen_is": "H on metal", "hydrogen": [{"nearest_O_Å": 2.606, "its_metals": "In at 1.94 Å (5 O), In at 1.96 Å (5 O)", "Bader_charge_e": -0.5}], "from_the_chosen_site_Å": 0.4, "film's_change": {"furthest_move": "O by 0.24 Å"}, "atoms_within_3.5_Å_xyz": "H 0.00 0.00 0.00; In 0.41 -1.25 -1.42; In 0.74 1.56 0.93; In -2.22 -0.45 1.19; O -2.15 -1.00 -1.09; O 1.52 -2.16 0.18; O -0.27 0.54 -2.58; O -0.96 1.17 2.26; In -2.08 1.16 -1.62; In 1.26 -1.57 2.23; O 1.95 0.52 2.23; O 2.34 1.85 -0.48; O -0.95 -1.72 2.31; O -0.44 3.03 0.08; O -2.73 1.47 0.31; O 2.34 -0.51 -2.24", "H's_wavenumbers_cm⁻¹": [1415, 789, 711], "formation_energy_eV": {"r²SCAN": 2.4, "HSE06": 2.35, "DD-PBE0": 2.63, "HISS": 3.02, "HSE06, relaxed": 2.39}, "of_which_the_images'_correction_in_r²SCAN_eV": 0.09, "to_add_for_a_free_energy_eV": {"for its O, against 0.2 bar of O₂": {"100 °C": -0.39}, "for its H, against 0.05 bar of H₂": {"100 °C": 0.3}, "note": "Those two gases can't be in equilibrium together. In H₂, water sets a far lower potential for O, which wasn't calculated."}}, {"charge": "0", "starting_structures": "4, of which 4 gave electrons to the conduction band", "no_form": "r²SCAN found none here, and the hybrids weren't tried."}, {"charge": "−1", "starting_structures": "82, of which 65 gave electrons to the conduction band, 12 trapped their charge elsewhere in the film and 1 went to another place or bonding", "hydrogen_is": "H on metal", "hydrogen": [{"nearest_O_Å": 2.419, "its_metals": "In at 1.79 Å (4 O), In at 2.10 Å (5 O)", "Bader_charge_e": -0.4}], "trapped_electrons": {"of_the_highest_filled_level": "In with 4 O has 18% (and gains 0.65 e), In with 5 O has 10% (and gains 0.34 e)", "closest_of_those_metals": "In–In at 3.06 Å, against 3.72 in the perfect film"}, "from_the_chosen_site_Å": 2.7, "film's_change": {"furthest_move": "O by 0.65 Å", "move_over_0.5_Å": "2 O and 1 In", "bonds_broken": "2 In–O"}, "atoms_within_3.5_Å_xyz": "H 0.00 0.00 0.00; In 0.86 -1.50 0.47; In 0.83 1.61 -1.06; O 0.80 -0.07 -2.28; O -1.11 -1.74 1.36; O 2.29 1.17 0.43; O -1.77 1.88 -0.90; O -0.55 1.17 2.57; O 1.33 -0.77 2.45; O 2.51 -1.74 -0.81; In 1.72 1.33 2.42; Sn -0.68 -0.83 3.13; In -1.82 2.40 1.36", "H's_wavenumbers_cm⁻¹": [1495, 957, 604], "trapped_electrons'_Kohn–Sham_level_eV": {"r²SCAN": 0.29, "HSE06": -0.11, "DD-PBE0": -0.69, "HISS": -0.5, "HSE06, relaxed": -0.36}, "formation_energy_eV": {"r²SCAN": 5.85, "HSE06": 5.39, "DD-PBE0": 5.13, "HISS": 5.4, "HSE06, relaxed": 5.33}, "of_which_the_images'_correction_in_r²SCAN_eV": 0.06, "to_add_for_a_free_energy_eV": {"for its O, against 0.2 bar of O₂": {"100 °C": -0.39}, "for its H, against 0.05 bar of H₂": {"100 °C": 0.3}, "note": "Those two gases can't be in equilibrium together. In H₂, water sets a far lower potential for O, which wasn't calculated."}}], "level_(+1/−1)_from_the_conduction_edge_eV": {"r²SCAN": 1.73, "HSE06": 1.52, "DD-PBE0": 1.25, "HISS": 1.19, "HSE06, relaxed": 1.47}, "stable_charge_at_the_conduction_edge,_before_any_hop": {"r²SCAN": "+1", "HSE06": "+1", "DD-PBE0": "+1", "HISS": "+1", "HSE06, relaxed": "+1"}, "those_methods_agree_on_it": true, "formation_energy_of_this_site's_vacancy_with_no_H,_before_any_settling_elsewhere,_by_charge_eV": {"+2": {"r²SCAN": 2.32, "HSE06": 2.47, "DD-PBE0": 3.02, "HISS": 3.72, "HSE06, relaxed": 2.53}}, "energy_of_filling_it_from_H₂,_for_each_H,_with_electrons_at_the_conduction_edge_eV": {"from charge +2 to +1": {"r²SCAN": 0.09, "HSE06": -0.12, "DD-PBE0": -0.39, "HISS": -0.7, "HSE06, relaxed": -0.14}}, "notes": ["At charge −1, in r²SCAN and HSE06, the highest filled level lies over the conduction edge or within 0.3 eV of it, so in a larger cell the band may take its electrons.", "At charge −1, a start whose charge was trapped further off, and so doesn't count as this defect's, lay 0.4 eV lower in the search."], "note_on_the_runs": "A run of rough relaxations has up to four, with the time of all and the steps of the longest.", "run_times": ["rough r²SCAN relaxations of a search, in our DFT code, 36 runs (153 atoms): 61 to 1,876 s each on 4 vCPUs (AMD EPYC, Intel Xeon).", "relaxations with a learned potential, and not DFT, 2 runs (153 atoms): 7 to 8 s each on one shared H100.", "r²SCAN relaxation and single point, in our DFT code, 3 runs (153 atoms): 127 to 455 s each on 8 vCPUs (AMD EPYC, Intel Xeon).", "single points in HSE06, DD-PBE0, HISS, with the search for lower states, in our DFT code, 3 runs (153 atoms): 45 to 71 s each on one H100.", "HSE06 relaxation and single point, in our DFT code, 3 runs (153 atoms): 25 to 33 s each on one H100.", "r²SCAN force constants by finite differences, in our DFT code, 3 runs (153 atoms): 358 to 644 s each on 8 vCPUs (Intel Xeon).", "the molecule O₂ in each method, in our DFT code (2 atoms): 290 s on 8 vCPUs (AMD EPYC).", "the molecule H₂ in each method, in our DFT code (2 atoms): 97 s on 8 vCPUs (AMD EPYC).", "single points in r²SCAN, HSE06, DD-PBE0, HISS, with the search for lower states, in our DFT code (153 atoms): 149 s on one H100.", "single points in HSE06, with the search for lower states, in our DFT code (153 atoms): 39 s on one H100."]}